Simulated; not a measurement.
{"formula": "K3Te2S", "space_group": "P-62m", "property": "Bader charges", "method": {"name": "r²SCAN+rVV10, with Bader's analysis of the density", "program": "our DFT code", "known_error": "In our tests on over 100 crystals, our DFT code's and VASP's mean charges of an element differed by 0.01 e in the median, and by about 0.3 e at most, in perchlorates, where our DFT code's match a calculation with all the electrons."}, "notes": ["A Bader charge is not an oxidation state: in a salt it's usually smaller, and in an alloy it also counts how the atoms share the space.", "Our own script averages the atoms' charges, and gives any maximum of the density on a bond between two like atoms of a non-metal or metalloid to those atoms.", "The values leave out spin–orbit coupling.", "The remaining notes are on the crystal's structure and ground state.", "With spin–orbit coupling a gap in r²SCAN+rVV10 is usually too narrow, so it needn't be nearer the real one than the gap without."], "caution": "The crystal's structure or ground state is in some doubt; see the notes after the results.", "values": {"mean_charges_e": {"K": 0.8, "Te": -0.79, "S": -0.82}, "mean_basin_volumes_Å3": {"K": 23.6, "Te": 54.7, "S": 39.0}}, "structure": {"cell": {"a": 9.054, "c": 6.362}, "sites": [["K", "3f", 0.2875, 0, 0], ["K", "3g", 0.671, 0, 0.5], ["Te", "4h", "1/3", "2/3", 0.2197], ["S", "2e", 0, 0, 0.3316]], "relaxed_in": "r²SCAN+rVV10", "starting_structure": "a calculated one, made by putting other elements into a structure from the Materials Project or the Crystallography Open Database and relaxing it with the learned potential PET-OMat"}, "ground_state": {"method": "r²SCAN+rVV10", "program": "our DFT code", "energy_above_hull_meV_per_atom": 34, "magnetic_order": "none"}, "notes_on_the_results": {"notes": ["The basins leave out 3% of the cell, where the density is under 0.001 electrons per bohr³.", "The remaining notes are on the crystal's structure and ground state.", "In r²SCAN+rVV10, a gap as narrow as this crystal's is often half the real one, or less."]}, "run_times": {"this_property": ["Our DFT code, r²SCAN+rVV10 single point with Bader charges (12 atoms, 96 k-points): 47 s on 4 vCPUs (Intel Xeon)."]}}